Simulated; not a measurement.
{"formula": "Cu3SiS4", "space_group": "Pmn2_1", "property": "plasma frequency and Fermi velocity", "method": {"name": "r²SCAN", "program": "The DFT code and BoltzTraP2 26.3.1", "known_error": "In our tests on 28 metals, its plasma frequencies missed the measured ones by 13% in the median and were mostly too high, most of all in the magnets Fe and FeSn, at 1.7 and 2.6 times the measured."}, "notes": ["BoltzTraP2 interpolated the bands from 330 irreducible k-points. The sums over the Fermi surface are at 300 K, without spin–orbit coupling. The plasma frequency is Drude's, unscreened. All electrons are taken to have one mean free path λ, which isn't calculated. Correlations that make electrons heavier are left out."], "values": {"plasma_frequency_eV": 2.15, "rms_fermi_velocity_1e5_m_per_s": 2.2, "resistivity_times_mean_free_path_1e-16_ohm_m2": 24.8, "lowest_plasma_frequency_eV": 1.86, "highest_plasma_frequency_eV": 2.38, "resistivity_times_mean_free_path_along_best_axis_1e-16_ohm_m2": 21.1, "resistivity_times_mean_free_path_along_worst_axis_1e-16_ohm_m2": 31.3}, "structure": {"cell": {"a": 7.235, "b": 6.311, "c": 6.103}, "sites": [["Cu", "2a", 0, 0.1536, 0], ["Cu", "4b", 0.2491, 0.3285, 0.4995], ["Si", "2a", 0, 0.8288, 0.5074], ["S", "2a", 0, 0.1491, 0.629], ["S", "2a", 0, 0.8256, 0.1547], ["S", "4b", 0.2423, 0.6699, 0.6269]], "relaxed_in": "r²SCAN", "starting_structure": "a calculated one from the Open Quantum Materials Database"}, "ground_state": {"method": "r²SCAN", "program": "dft", "energy_above_hull_meV_per_atom": 0, "magnetic_order": "none"}, "notes_on_the_results": {"notes": ["The plasma frequency is 2.38 eV along c, 2.18 along a and 1.86 along b, with a root mean square of 2.15. On their own k-mesh, these sums have 0.63 states per eV and atom at the Fermi level.", "The resistivity times λ is 21.1 × 10⁻¹⁶ Ω m² along c, 23.9 along a and 31.3 along b, with a harmonic mean of 24.8."]}, "run_times": {"this_property": ["r²SCAN single point with band energies, 5 runs (16 atoms, 160 k-points): from 23 s (bands at 63 k-points) to 51 s (bands at 320 k-points) on 16 vCPUs, summing to 3.0 min.", "BoltzTraP2, band interpolation and Boltzmann transport, 3 runs (16 atoms, 6 bands): from 3 s (63 irreducible k-points) to 4 s (330 irreducible k-points) on 4 vCPUs (AMD EPYC), summing to 10 s.", "Together these used 49 vCPU-minutes."]}}